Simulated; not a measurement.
{"title": "Selective deposition: H₂ [hydrogen] on what CoCp₂ [bis(cyclopentadienyl)cobalt] leaves on amorphous HfO₂ with 6.7 OH per nm²", "notation": "A star marks what is bound to the surface. Cp is cyclopentadienyl. Where an atom is called the face's, it may be the fragment's.", "series": [{"series": "Selective deposition: H₂ [hydrogen] on what CoCp₂ [bis(cyclopentadienyl)cobalt] leaves on each surface", "what_changes": "the surface"}, {"series": "Selective deposition: H₂ [hydrogen] on what each precursor leaves on amorphous HfO₂ with 6.7 OH per nm²", "what_changes": "the precursor"}, {"series": "Selective deposition: each co-reactant on what CoCp₂ [bis(cyclopentadienyl)cobalt] leaves on amorphous HfO₂ with 6.7 OH per nm²", "what_changes": "the co-reactant"}], "method": {"slab": "The slab was cut from a glass that the learned potential PET-MAD-S 1.6 quenched from the melt, and that r²SCAN+rVV10 relaxed to zero stress. Its lower part is held, and carries three split water molecules. That potential placed the water, and annealed the slab, and r²SCAN+rVV10 then chose among several forms. It carries the product of the fastest first reaction that was found, O–H* + CoCp₂ → O–Co(C₅H₅)* + CpH. For this record DFT relaxed all but the 49 held atoms of the slab's 115 (CoHf₂₈C₅H₁₈O₆₃), in a periodic cell of 11.05 by 10.82 Å at 92° (1.19 nm²) that is 30 Å high.", "dft": "Plane-wave PAW DFT in our DFT code, with a cutoff of 540 eV (around which the plane waves fade out), the Γ point alone, Gaussian smearing of 0.01 eV and a dipole correction. Each gas is one molecule in a box, at the same cutoff. Structures were converged on r²SCAN+rVV10's own forces, to 0.03 eV/Å unless a doubt says otherwise, by our optimiser, in which a learned potential only chooses the next point. Each energy is then a single point with a search for lower electronic states, magnetic ones included. The values in HSE06-D3(BJ), optB88-vdW, rev-vdW-DF2 and ωB97M-V are such single points on r²SCAN+rVV10's structures, and not those methods' own minima or saddles.", "search_for_poses": "The bound state is the lowest unreacted one that the searches for reactions met, so only places near the reacting sites were tried.", "search_for_reactions": "The sorts of reaction were chosen by rule, from the molecule's groups and the face's sites. Each was searched with the potential PET-MAD (PET-MAD-S 1.6, learned from r²SCAN without spin), with D3(BJ) added, from many docked starts at a few sites of each kind, by climbing from half-made bonds and by driving them. A second search with a learned potential proposed further paths. DFT followed the likeliest paths of the likeliest sorts, going by their tops and by how firmly their products are held. A product is its own path's, and a lower one may lie at another site. A saddle has a negative curvature in DFT, and was followed down on both sides. No barrier was searched for between the gas, the bound state and a path's own start. A lower path, or another reaction altogether, may exist.", "warnings": "The optimiser's points go through the program's interface for dynamics, which can warn of a trajectory's energy whenever the search jumps to an unrelated structure. A real change of electronic state at a given structure shows against its single point, and is then listed as a doubt.", "states": "All of these are r²SCAN+rVV10's, unless a key names another method. An atom's number is its place in the cell, and a bonded neighbour is any atom within about 1.3 times the sum of the covalent radii, which at a saddle can be a mere contact. Energies count from the surface before the step, with any arriving gas far away. An imaginary wavenumber is from DFT's curvature along a direction that the optimiser's model gave, so its size is a lower limit. Atoms' moments are Hirshfeld's. A slab's gap and edges are those of the whole thin slab at its k-points, surface states and underside included, so they aren't the material's own. Where a molecule has no bound empty level, its LUMO is a state of its box. The dipole is the whole cell's, and is positive where its positive end is on top. Lists of vibrations hold the other atoms still, and so can give a smaller imaginary one. Positions are those of the molecule and the atoms that hold it, with the vacuum along +z."}, "known_errors": ["This method's transition states missed our check against measurements: r²SCAN+rVV10 put 18 of 19, mostly of small molecules on silicon and metals, lower against the gas than experiments do, and was off by 0.38 eV on average (76% of their mean size, or 3.7 decades in a rate at 250 °C), and rev-vdW-DF2 by 0.30 eV (59%). A second check judged r²SCAN+rVV10's mean errors by pass marks that we fixed beforehand. Its measurements are mostly of small molecules, and its desorptions mostly of weakly bound ones, near 200 K. The 55 free-energy barriers to desorption from metals were 22% off, mostly too high, which passes, but is no better than guessing one value for all (rev-vdW-DF2 was 30% off, mostly too low, and misses). Without Au and Ag r²SCAN+rVV10's error is 32%, which would miss. The 31 on bare oxides and graphite were 18% off, which passes (rev-vdW-DF2 was 29% off, and misses). The 20 prefactors of desorption were 1.5 decades off, mostly too high, which only just passes, but is no better than guessing one value for all. The 16 free-energy barriers to a first reaction on metals were 26% off, mostly too low, which misses (rev-vdW-DF2 was 26% off, mostly too low, and misses). The 14 free-energy barriers to a layer's decomposition on metals were 51% off, mostly too high, which misses, and is no better than guessing one value for all (rev-vdW-DF2 was 50% off, and misses). The worst was four times too high, in a perfect layer that left its fragments no free site, and 3 more layers gave no value. The 10 chances that a precursor reacts at a collision were 4.2 decades off, too high in 8, which misses, and is no better than guessing one value for all (rev-vdW-DF2 was 4.0 decades off, too high in 8, and misses). About half of those references are our estimates from the dose that saturates a face, whereas the calculation is for its best site. The 12 chances that H₂ or CH₄ reacts at a collision with a metal were 1.6 decades off, too high in 12, which passes (rev-vdW-DF2 was 1.0 decades off, too high in 10, and passes). The 43 full layers' densities were 27% off, which misses. On metals the outcome was right for 42 of 43 molecules that react on heating, and 18 of 27 that leave whole, which misses. Another 5 of its slowest cases hadn't ended. No rate was checked for a precursor of Mo, Ru or Hf, on a native oxide, or for any precursor on a layer.", "In r²SCAN+rVV10, 39 bound states moved by 0.02 eV on average (1% of the binding), and by 0.2 eV at most. The tops of 34 fastest reactions moved by 0.11 eV (11% of the barrier): four were lower by 0.1 to 0.5 eV, and three were higher, the worst by 0.8 and 1.2 eV. Once a slower reaction's top fell by 0.5 eV, which made it the fastest. Both searches share their potentials and their rules for sites, so they can miss the same path.", "Four cases with cobalt's spin, three of them on its oxide, were repeated in VASP as r²SCAN+rVV10 single points. Of their 14 energies, 12 agree within 0.03 eV (by 1% of their mean size, on average). The other two are 0.4 and 1.1 eV higher in VASP (32% and 24%), which kept another spin in the first, and probably another electronic state in the second. Two repeats on the metal didn't finish.", "Outside the rates, energies are electronic ones, extrapolated to no smearing, with no zero-point, thermal or entropy terms and no spin–orbit coupling. They hold for this slab and coverage, and the slab's size wasn't varied for this case.", "The face is one ideal slab, without steps, defects or impurities other than any that its description names, and it carries one such molecule in each cell.", "These are calculated steps on ideal slabs, and no forecast of whether or where a film grows, even where the methods agree. A rule that we built on such steps called 22 of 50 published cases of selective deposition rightly (44%), where always saying “no selectivity” gets 25."], "doubts": ["This is one patch of 1.2 nm² of one glass, whose sites differ from each other and from other patches'.", "The fragment is taken as given. By r²SCAN+rVV10 at 250 °C and 10 Pa it forms at 10^-4.5 s⁻¹ for each site. That first reaction has doubts of its own."], "binding": {"value": {"quantity": "adsorption energy, which is negative where it binds. With its sign turned it's the barrier to desorption, if none lies in the way of adsorption", "eV": {"r²SCAN+rVV10": -0.08, "HSE06-D3(BJ)": -0.09, "optB88-vdW": -0.09, "rev-vdW-DF2": -0.07, "ωB97M-V": -0.09}, "agreement": "The slab's 5 methods with dispersion agree on the sign, and span 0.02 eV, about a value near zero."}, "held_by": "no bond or hydrogen bond, going by distances", "shortest_distances_Å": {"its H to the face's Hf": 3.37}, "states": {"the surface alone": {"bonded_neighbours_Å": {"O72": "Co105 1.90, Hf74 2.03, Hf55 2.08", "Hf74": "O66 1.99, O72 2.03, O51 2.03, O58 2.07, O82 2.20, O77 2.28"}, "bader_charges_e": {"O72": -1.3, "Hf74": 2.73}, "moments_muB": {"cell": 1.0, "Co105": 0.9}, "gap_eV": {"r²SCAN+rVV10": 1.92, "HSE06-D3(BJ)": 3.81}, "band_edges_from_the_vacuum_eV": {"r²SCAN+rVV10": {"highest_filled": -4.24, "lowest_empty": -2.32}, "HSE06-D3(BJ)": {"highest_filled": -5.23, "lowest_empty": -1.41}}, "dipole_e_Å": 0.41}, "the free molecule": {"bonded_neighbours_Å": {"H116": "H117 0.74", "H117": "H116 0.74"}, "bader_charges_e": {"H116": 0.0, "H117": 0.0}, "homo_lumo_gap_eV": {"r²SCAN+rVV10": 10.91, "HSE06-D3(BJ)": 11.49}}, "the bound molecule": {"bonded_neighbours_Å": {"O72": "Co105 1.90, Hf74 2.03, Hf55 2.08", "Hf74": "O66 1.99, O72 2.03, O51 2.03, O58 2.07, O82 2.20, O77 2.27", "H116": "H117 0.75", "H117": "H116 0.75"}, "bader_charges_e": {"O72": -1.3, "Hf74": 2.73, "H116": -0.03, "H117": 0.02, "sum over the atoms from the gas": 0.0}, "moments_muB": {"cell": 1.0, "Co105": 0.9}, "gap_eV": {"r²SCAN+rVV10": 1.92, "HSE06-D3(BJ)": 3.8}, "dipole_e_Å": 0.41}}, "vibrations": {"method": "r²SCAN+rVV10, harmonic, with imaginary wavenumbers written as negative", "moving_atoms": "H2", "zero_point_energy_less_the_reactants_eV": 0.06, "wavenumbers_per_cm": [4363, 307, 276, 180, 124, 77]}, "positions_Å": "O51 3.90 2.88 15.08; Hf55 4.23 4.66 16.72; O58 4.45 0.15 14.54; O66 6.57 1.89 15.06; O72 5.11 2.93 17.46; Hf74 4.92 1.44 16.09; O77 6.52 -0.05 16.71; O82 3.43 -0.05 16.71; Co105 6.48 3.79 18.46; H116 4.67 0.51 19.69; H117 4.76 1.20 19.44"}, "reactions": [{"sort": "transfer of its hydrogen to the fragment's C₅H₅", "equation": "Co(C₅H₅)* + H₂ → CoH* + CpH", "reacting_bonds": {"where_the_path's_search_began": "at the grafted Co, with the molecule's hydrogen going straight to the C₅H₅", "bonds_to_form": ["H117–C107", "Co105–H116"], "bonds_to_break": ["H116–H117"], "bonds_free_to_break_or_stay": ["Co105–C106", "Co105–C107", "Co105–C108", "Co105–C109", "Co105–C110"]}, "outcome": "Two saddles were found on the path.", "doubts": ["Some of these results are doubtful; see the notes after them."], "values": [{"quantity": "barrier, from the bound molecule to the highest saddle", "eV": {"r²SCAN+rVV10": 1.29, "HSE06-D3(BJ)": 1.68, "optB88-vdW": 1.31, "rev-vdW-DF2": 1.24, "ωB97M-V": 1.79}, "agreement": "The slab's 5 methods with dispersion span 0.55 eV, or 43% of r²SCAN+rVV10's value."}, {"quantity": "energy of the highest saddle, from the reactants apart", "eV": {"r²SCAN+rVV10": 1.21, "HSE06-D3(BJ)": 1.59, "optB88-vdW": 1.22, "rev-vdW-DF2": 1.18, "ωB97M-V": 1.71}, "agreement": "The slab's 5 methods with dispersion agree on the sign, and span 0.53 eV, or 44% of r²SCAN+rVV10's value."}, {"quantity": "reaction energy with all the products on the surface, from the reactants apart", "eV": {"r²SCAN+rVV10": 0.52, "HSE06-D3(BJ)": 0.79, "optB88-vdW": 0.56, "rev-vdW-DF2": 0.57, "ωB97M-V": 0.91}, "agreement": "The slab's 5 methods with dispersion agree on the sign, and span 0.39 eV, or 75% of r²SCAN+rVV10's value."}, {"quantity": "reaction energy with the by-product in the gas, from the reactants apart", "eV": {"r²SCAN+rVV10": 1.98, "HSE06-D3(BJ)": 1.46, "optB88-vdW": 2.37, "rev-vdW-DF2": 2.38, "ωB97M-V": 1.51}, "agreement": "The slab's 5 methods with dispersion agree on the sign, and span 0.92 eV, or 46% of r²SCAN+rVV10's value."}, {"quantity": "desorption energy of the by-product, which includes the surface's relaxation afterwards, with no barrier searched for", "eV": {"r²SCAN+rVV10": 1.45, "HSE06-D3(BJ)": 0.68, "optB88-vdW": 1.82, "rev-vdW-DF2": 1.8, "ωB97M-V": 0.6}, "agreement": "The slab's 5 methods with dispersion agree on the sign, and span 1.22 eV, or 84% of r²SCAN+rVV10's value."}], "notes": ["In HSE06-D3(BJ) the atoms' moments differ much from r²SCAN+rVV10's in saddle 1."], "states": [{"state": "the path's start", "is": "a minimum", "energy_eV": 0.07, "lengths_Å": {"H117–C107": 4.79, "Co105–H116": 3.84, "H116–H117": 0.74, "Co105–C106": 2.08, "Co105–C107": 2.05, "Co105–C108": 2.09, "Co105–C109": 2.06, "Co105–C110": 2.09}}, {"state": "saddle 1", "is": "a saddle", "energy_eV": 0.42, "lengths_Å": {"H117–C107": 3.13, "Co105–H116": 1.83, "H116–H117": 0.78, "Co105–C106": 2.1, "Co105–C107": 2.09, "Co105–C108": 2.14, "Co105–C109": 2.1, "Co105–C110": 2.16}, "angles_deg": {"H116–H117–C107": 107, "Co105–C107–H117": 33, "H117–H116–Co105": 75, "C106–Co105–H116": 159, "C107–Co105–H116": 123, "C108–Co105–H116": 93, "C109–Co105–H116": 97, "C110–Co105–H116": 132}, "imaginary_wavenumber_per_cm": 218, "bonded_neighbours_Å": {"Co105": "H117 1.79, H116 1.83, O72 1.91, O102 2.11, C107 2.09, C109 2.10, C106 2.10, C108 2.14, C110 2.16", "C106": "H111 1.08, C110 1.40, C107 1.45, Co105 2.10", "C107": "H112 1.08, C108 1.40, C106 1.45, Co105 2.09", "C108": "H113 1.08, C107 1.40, C109 1.43, Co105 2.14", "C109": "H114 1.08, C110 1.43, C108 1.43, Co105 2.10", "C110": "H115 1.08, C106 1.40, C109 1.43, Co105 2.16", "H116": "H117 0.78, Co105 1.83", "H117": "H116 0.78, Co105 1.79"}, "bader_charges_e": {"Co105": 1.0, "C106": -0.13, "C107": -0.13, "C108": -0.1, "C109": -0.15, "C110": -0.09, "H116": -0.03, "H117": 0.01}, "moments_muB": {"cell": 1.0, "Co105": 0.92}, "gap_eV": {"r²SCAN+rVV10": 1.31, "HSE06-D3(BJ)": 2.94}, "dipole_e_Å": 0.76}, {"state": "intermediate 1", "is": "a minimum", "energy_eV": 0.39, "lengths_Å": {"H117–C107": 3.07, "Co105–H116": 1.64, "H116–H117": 0.83, "Co105–C106": 2.09, "Co105–C107": 2.11, "Co105–C108": 2.12, "Co105–C109": 2.11, "Co105–C110": 2.16}, "other_bonds_since_the_reactants": "Co105–H117 formed"}, {"state": "saddle 2", "is": "a saddle", "energy_eV": 1.21, "lengths_Å": {"H117–C107": 1.54, "Co105–H116": 1.46, "H116–H117": 1.92, "Co105–C106": 2.17, "Co105–C107": 2.05, "Co105–C108": 2.04, "Co105–C109": 2.13, "Co105–C110": 2.2}, "angles_deg": {"H116–H117–C107": 116, "Co105–C107–H117": 47, "H117–H116–Co105": 51, "C106–Co105–H116": 152, "C107–Co105–H116": 113, "C108–Co105–H116": 92, "C109–Co105–H116": 110, "C110–Co105–H116": 148}, "imaginary_wavenumber_per_cm": 709, "bonded_neighbours_Å": {"Co105": "H116 1.46, H117 1.51, O72 1.92, C108 2.04, C107 2.05, C109 2.13, C106 2.17, C110 2.20", "C106": "H111 1.08, C110 1.40, C107 1.44, Co105 2.17", "C107": "H112 1.08, C106 1.44, C108 1.46, Co105 2.05", "C108": "H113 1.08, C109 1.41, C107 1.46, Co105 2.04", "C109": "H114 1.08, C108 1.41, C110 1.42, Co105 2.13", "C110": "H115 1.08, C106 1.40, C109 1.42, Co105 2.20", "H116": "Co105 1.46", "H117": "Co105 1.51"}, "bader_charges_e": {"Co105": 0.93, "C106": -0.09, "C107": -0.09, "C108": -0.11, "C109": -0.08, "C110": -0.07, "H116": -0.19, "H117": 0.0}, "moments_muB": {"cell": 1.0, "Co105": 0.87}, "gap_eV": {"r²SCAN+rVV10": 2.32, "HSE06-D3(BJ)": 3.8}, "dipole_e_Å": 0.8, "other_bonds_since_the_reactants": "O102–Co105 parted"}, {"state": "the path's end", "is": "a minimum", "energy_eV": 0.52, "lengths_Å": {"H117–C107": 1.1, "Co105–H116": 1.47, "H116–H117": 3.4, "Co105–C106": 2.28, "Co105–C107": 2.47, "Co105–C108": 1.98, "Co105–C109": 1.99, "Co105–C110": 2.16}, "bonded_neighbours_Å": {"Co105": "H116 1.47, O72 1.91, O102 2.11, C108 1.98, C109 1.99, C110 2.16, C106 2.28", "C106": "H111 1.08, C110 1.37, C107 1.51, Co105 2.28", "C107": "H117 1.10, H112 1.10, C106 1.51, C108 1.52", "C108": "H113 1.08, C109 1.41, C107 1.52, Co105 1.98", "C109": "H114 1.08, C108 1.41, C110 1.44, Co105 1.99", "C110": "H115 1.08, C106 1.37, C109 1.44, Co105 2.16", "H116": "Co105 1.47", "H117": "C107 1.10"}, "bader_charges_e": {"Co105": 0.96, "C106": -0.12, "C107": 0.02, "C108": -0.11, "C109": -0.12, "C110": -0.08, "H116": -0.22, "H117": 0.04}, "moments_muB": {"cell": 1.0, "Co105": 1.04}, "gap_eV": {"r²SCAN+rVV10": 2.11, "HSE06-D3(BJ)": 3.93}, "dipole_e_Å": 0.63}, {"state": "the surface after the step", "is": "a minimum", "lengths_Å": {"Co105–H116": 1.55}, "bonded_neighbours_Å": {"Co105": "H116 1.55, O72 1.90, O102 1.96", "H116": "Co105 1.55"}, "bader_charges_e": {"Co105": 1.03, "H116": -0.39}, "moments_muB": {"cell": 3.0, "Co105": 2.75}, "gap_eV": {"r²SCAN+rVV10": 2.29, "HSE06-D3(BJ)": 4.5}, "band_edges_from_the_vacuum_eV": {"r²SCAN+rVV10": {"highest_filled": -5.56, "lowest_empty": -3.27}, "HSE06-D3(BJ)": {"highest_filled": -6.8, "lowest_empty": -2.3}}, "dipole_e_Å": 0.16}, {"state": "the leaving gas", "is": "a molecule of C₅H₆", "lengths_Å": {"H117–C107": 1.1}, "bonded_neighbours_Å": {"C106": "H111 1.08, C110 1.35, C107 1.50", "C107": "H112 1.10, H117 1.10, C106 1.50, C108 1.50", "C108": "H113 1.08, C109 1.35, C107 1.50", "C109": "H114 1.08, C108 1.35, C110 1.46", "C110": "H115 1.08, C106 1.35, C109 1.46", "H117": "C107 1.10"}, "bader_charges_e": {"C106": -0.05, "C107": 0.02, "C108": -0.05, "C109": -0.04, "C110": -0.04, "H117": 0.03}, "homo_lumo_gap_eV": {"r²SCAN+rVV10": 4.15, "HSE06-D3(BJ)": 5.0}}], "vibrations_at_its_top": {"method": "r²SCAN+rVV10, harmonic, with imaginary wavenumbers written as negative", "moving_atoms": "C5H7Co", "zero_point_energy_less_the_reactants_eV": 0.13, "wavenumbers_per_cm": [3247, 3235, 3227, 3206, 3189, 2023, 1934, 1469, 1436, 1392, 1332, 1270, 1135, 1084, 1073, 1066, 1012, 986, 914, 894, 890, 838, 833, 810, 796, 767, 630, 615, 572, 428, 330, 280, 194, 132, 106, 66, 50, 42, -713]}, "positions_Å": {"saddle 2": "Co105 6.25 3.32 18.91; C106 8.20 3.10 17.99; C107 7.98 2.25 19.13; C108 7.76 3.15 20.26; C109 7.81 4.48 19.79; C110 8.07 4.44 18.39; H111 8.34 2.78 16.97; H112 8.27 1.21 19.20; H113 7.56 2.84 21.28; H114 7.63 5.37 20.38; H115 8.14 5.31 17.76; H116 5.25 2.99 19.92; H117 6.51 1.85 19.03", "the surface after the step": "O72 5.07 2.78 17.54; O102 4.89 5.06 18.68; Co105 5.78 3.39 19.19; H116 6.09 2.71 20.55"}, "notes_on_the_results": {"doubts": ["The total spin changes between the path's end and the products apart. The crossing between the spin states wasn't calculated, and may lie higher or slow the step."]}}, {"sort": "scission of its H–H bond across the fragment's bond to the face", "equation": "Co(C₅H₅)* + H₂ → CoH(C₅H₅)* + H*, with that H on an atom that held the fragment", "reacting_bonds": {"where_the_path's_search_began": "with its hydrogen going to an O atom bonded to one Co and two Hf", "bonds_to_form": ["H117–O72", "Co105–H116"], "bonds_to_break": ["H116–H117"], "bonds_free_to_break_or_stay": ["Co105–O72"]}, "outcome": "One saddle was found on the path. The product has a lower form, which a learned potential found and DFT relaxed, and the way to it wasn't calculated. The reaction energy is that form's.", "values": [{"quantity": "barrier, from the bound molecule to the highest saddle", "eV": {"r²SCAN+rVV10": 0.73, "HSE06-D3(BJ)": 0.8, "optB88-vdW": 0.79, "rev-vdW-DF2": 0.71, "ωB97M-V": 0.95}, "agreement": "The slab's 5 methods with dispersion span 0.24 eV, or 33% of r²SCAN+rVV10's value."}, {"quantity": "energy of the highest saddle, from the reactants apart", "eV": {"r²SCAN+rVV10": 0.65, "HSE06-D3(BJ)": 0.71, "optB88-vdW": 0.7, "rev-vdW-DF2": 0.64, "ωB97M-V": 0.87}, "agreement": "The slab's 5 methods with dispersion agree on the sign, and span 0.23 eV, or 35% of r²SCAN+rVV10's value."}, {"quantity": "reaction energy with all the products on the surface, from the reactants apart", "eV": {"r²SCAN+rVV10": 0.06, "HSE06-D3(BJ)": 0.13, "optB88-vdW": 0.17, "rev-vdW-DF2": 0.05, "ωB97M-V": 0.16}, "agreement": "The slab's 5 methods with dispersion agree on the sign, and span 0.12 eV, about a value near zero."}], "states": [{"state": "the saddle", "is": "a saddle", "energy_eV": 0.65, "lengths_Å": {"H117–O72": 1.4, "Co105–H116": 1.56, "H116–H117": 0.95, "Co105–O72": 2.78}, "angles_deg": {"H116–H117–O72": 166, "Co105–O72–H117": 30, "H117–H116–Co105": 83, "O72–Co105–H116": 57}, "imaginary_wavenumber_per_cm": 487, "bonded_neighbours_Å": {"O72": "Hf74 2.00, Hf55 2.07", "Co105": "H116 1.56, H117 1.73, O102 1.91, C108 2.06, C107 2.07, C110 2.08, C109 2.10, C106 2.10", "H116": "H117 0.95, Co105 1.56", "H117": "H116 0.95, Co105 1.73"}, "bader_charges_e": {"O72": -1.29, "Co105": 0.88, "H116": -0.25, "H117": 0.31, "sum over the atoms from the gas": 0.06}, "moments_muB": {"cell": 1.0, "Co105": 0.92}, "gap_eV": {"r²SCAN+rVV10": 2.15, "HSE06-D3(BJ)": 3.81}, "dipole_e_Å": 0.48}, {"state": "the settled product", "bonded_neighbours_Å": {"O72": "H117 0.96, Hf74 2.15, Hf55 2.17", "Co105": "H116 1.54, O102 1.84, C109 2.05, C108 2.06, C106 2.06, C107 2.09, C110 2.09", "H116": "Co105 1.54, Hf55 2.15", "H117": "O72 0.96"}, "bader_charges_e": {"O72": -1.29, "Co105": 0.81, "H116": -0.43, "H117": 0.59}, "moments_muB": {"cell": 1.0, "Co105": 0.91}, "gap_eV": {"r²SCAN+rVV10": 2.33, "HSE06-D3(BJ)": 3.94}, "dipole_e_Å": 0.45}]}], "rates": {"about": "Rates are by transition-state theory, from each named method's energies on r²SCAN+rVV10's structures, with a value for each temperature. The spread is the range of the methods' logarithms. rev-vdW-DF2 and optB88-vdW are close kin, so their agreement shows little. Gases are ideal, with their translation, rigid rotation, symmetry number and spin. Calculated vibrations are r²SCAN+rVV10's harmonic ones, of the whole molecule and of the surface's light atoms that it engages. A small imaginary one counts as real, and any under 50 cm⁻¹ is raised to that. Every site is taken to cover 0.2 nm², to match the calculated one, to ignore its neighbours and to trap each molecule that strikes it while it's empty. Desorption follows from that by detailed balance. “At once” marks a constant over kT/h, about 10¹³ s⁻¹, where this theory fails and no spread is given. A reaction's rate is how fast an unreacted site is converted for good, if that were its only reaction. A product can fall back until its by-product leaves, or until a further step uses it up, which is assumed to take a second. Only the time that a site spends unreacted is counted, so a rate can exceed that step's. The rate includes the wait for a molecule, so it can't exceed the collisions, and methods that all reach that limit may still differ on the barrier. Tunnelling, other conformers and a weakly bound molecule's free gliding are left out, so the spread isn't the whole error. These are single steps on an ideal face, and not rates of growth.", "celsius": [150, 250, 350, 450], "gas_pressure_Pa": 10, "log10_collisions_with_a_site_per_second": [5.3, 5.2, 5.2, 5.1], "the_whole_molecule": {"vibrations": "calculated", "entropy_of_adsorption_J_per_mol_K_at_250_C_and_1_bar": -73, "desorption": {"log10_prefactor_per_second_at_250_C": 12.8, "log10_rate_constant_per_second": {"r²SCAN+rVV10": ["at once", 12.9, 12.9, 12.9], "rev-vdW-DF2": ["at once", "at once", 13.0, 13.0], "optB88-vdW": [12.9, 12.9, 12.8, 12.8], "HSE06-D3(BJ)": [12.8, 12.8, 12.8, 12.8], "ωB97M-V": [12.9, 12.9, 12.9, 12.8], "spread": [null, null, 0.2, 0.2]}}, "log10_share_of_sites_taken_if_it_did_not_react": {"r²SCAN+rVV10": [-7.7, -7.7, -7.7, -7.7], "rev-vdW-DF2": [-7.9, -7.9, -7.8, -7.8], "optB88-vdW": [-7.6, -7.7, -7.7, -7.7], "HSE06-D3(BJ)": [-7.6, -7.6, -7.7, -7.7], "ωB97M-V": [-7.6, -7.7, -7.7, -7.7], "spread": [0.3, 0.3, 0.1, 0.1]}}, "reactions": [{"equation": "Co(C₅H₅)* + H₂ → CoH* + CpH", "vibrations": "calculated", "over_its_transition_state_from_the_bound_molecule": {"log10_prefactor_per_second_at_250_C": 10.5, "arrhenius_activation_energy_eV_at_250_C": {"r²SCAN+rVV10": 1.27, "rev-vdW-DF2": 1.23, "optB88-vdW": 1.29, "HSE06-D3(BJ)": 1.67, "ωB97M-V": 1.78}, "log10_rate_constant_per_second": {"r²SCAN+rVV10": [-4.6, -1.7, 0.2, 1.6], "rev-vdW-DF2": [-4.1, -1.3, 0.6, 1.9], "optB88-vdW": [-4.9, -1.9, 0.1, 1.5], "HSE06-D3(BJ)": [-9.3, -5.5, -2.9, -1.1], "ωB97M-V": [-10.7, -6.6, -3.9, -1.9], "spread": [6.6, 5.3, 4.5, 3.8]}}, "log10_reverse_rate_constant_per_second": {"r²SCAN+rVV10": [6.5, 7.8, 8.8, 9.5], "rev-vdW-DF2": [7.4, 8.6, 9.4, 10.0], "optB88-vdW": [6.7, 8.0, 9.0, 9.6], "HSE06-D3(BJ)": [5.1, 6.7, 7.8, 8.6], "ωB97M-V": [5.1, 6.7, 7.8, 8.7], "spread": [2.3, 1.9, 1.6, 1.4]}, "desorption_of_its_by_product": {"log10_prefactor_per_second_at_250_C": 18.6, "arrhenius_activation_energy_eV_at_250_C": {"r²SCAN+rVV10": 1.32, "rev-vdW-DF2": 1.67, "optB88-vdW": 1.68}, "log10_rate_constant_per_second": {"r²SCAN+rVV10": [2.9, 5.9, 7.9, 9.4], "rev-vdW-DF2": [-1.3, 2.5, 5.1, 6.9], "optB88-vdW": [-1.4, 2.4, 5.0, 6.8], "HSE06-D3(BJ)": [12.2, "at once", "at once", "at once"], "ωB97M-V": ["at once", "at once", "at once", "at once"]}}, "log10_chance_that_a_colliding_molecule_reacts_before_it_leaves": {"r²SCAN+rVV10": [-21.2, -16.6, -13.6, -11.6], "rev-vdW-DF2": [-24.7, -20.5, -16.8, -14.1], "optB88-vdW": [-24.5, -20.4, -16.7, -14.1], "HSE06-D3(BJ)": [-22.1, -18.3, -15.8, -13.9], "ωB97M-V": [-23.6, -19.5, -16.7, -14.7], "spread": [3.5, 3.9, 3.2, 3.1]}, "log10_rate_per_site_per_second_if_it_were_the_only_reaction": {"r²SCAN+rVV10": [-15.9, -11.4, -8.4, -6.4], "rev-vdW-DF2": [-19.4, -15.3, -11.6, -9.0], "optB88-vdW": [-19.2, -15.2, -11.6, -8.9], "HSE06-D3(BJ)": [-16.9, -13.1, -10.6, -8.7], "ωB97M-V": [-18.3, -14.3, -11.5, -9.6], "spread": [3.5, 3.9, 3.2, 3.2]}}, {"equation": "Co(C₅H₅)* + H₂ → CoH(C₅H₅)* + H*, with that H on an atom that held the fragment", "note": "By r²SCAN+rVV10 at 150 °C its product mostly falls back, so its rate rests on the assumed further step, and would be higher if that is quicker.", "vibrations": "calculated", "over_its_transition_state_from_the_bound_molecule": {"log10_prefactor_per_second_at_250_C": 10.2, "arrhenius_activation_energy_eV_at_250_C": {"r²SCAN+rVV10": 0.7, "rev-vdW-DF2": 0.68, "optB88-vdW": 0.76, "HSE06-D3(BJ)": 0.77, "ωB97M-V": 0.92}, "log10_rate_constant_per_second": {"r²SCAN+rVV10": [1.8, 3.5, 4.5, 5.3], "rev-vdW-DF2": [2.1, 3.7, 4.7, 5.4], "optB88-vdW": [1.2, 2.9, 4.1, 4.9], "HSE06-D3(BJ)": [1.1, 2.8, 4.0, 4.8], "ωB97M-V": [-0.8, 1.3, 2.7, 3.7], "spread": [2.9, 2.4, 2.0, 1.7]}}, "log10_reverse_rate_constant_per_second": {"r²SCAN+rVV10": [7.1, 8.2, 8.9, 9.5], "rev-vdW-DF2": [7.1, 8.2, 8.9, 9.4], "optB88-vdW": [7.8, 8.7, 9.4, 9.8], "HSE06-D3(BJ)": [7.3, 8.3, 9.0, 9.6], "ωB97M-V": [5.6, 7.0, 7.9, 8.6], "spread": [2.2, 1.7, 1.5, 1.2]}, "log10_rate_of_first_reaching_its_product_per_site_per_second": {"r²SCAN+rVV10": [-5.9, -4.3, -3.2, -2.4], "rev-vdW-DF2": [-5.8, -4.2, -3.1, -2.4], "optB88-vdW": [-6.4, -4.7, -3.6, -2.8], "HSE06-D3(BJ)": [-6.5, -4.8, -3.6, -2.8], "ωB97M-V": [-8.4, -6.4, -5.0, -3.9], "spread": [2.6, 2.2, 1.9, 1.5]}, "log10_rate_per_site_per_second_if_it_were_the_only_reaction": {"r²SCAN+rVV10": [-13.0, -12.5, -12.1, -11.9], "rev-vdW-DF2": [-12.8, -12.4, -12.1, -11.8], "optB88-vdW": [-14.2, -13.5, -13.0, -12.6], "HSE06-D3(BJ)": [-13.8, -13.1, -12.7, -12.4], "ωB97M-V": [-14.1, -13.4, -12.9, -12.5], "spread": [1.4, 1.1, 0.9, 0.8]}}]}, "run_times": ["r²SCAN+rVV10 relaxation in our DFT code, with the learned potential PET-MAD choosing the steps, 10 runs (106 to 117 atoms): 271 to 1,423 s each on 16 vCPUs (AMD EPYC, Intel Xeon).", "r²SCAN+rVV10 single point in our DFT code, with a search for lower electronic states, 18 runs (106 to 117 atoms): 140 to 788 s each on 16 vCPUs (AMD EPYC, Intel Xeon).", "r²SCAN+rVV10 relaxation of a molecule in our DFT code, with the learned potential PET-MAD choosing the steps, 2 runs (2 to 11 atoms): 13 to 43 s each on 8 vCPUs (AMD EPYC, Intel Xeon).", "r²SCAN+rVV10 single point of a molecule in our DFT code, with a search for lower electronic states, 2 runs (2 to 11 atoms): 18 to 71 s each on 8 vCPUs (AMD EPYC, Intel Xeon).", "search for the step's paths with the learned potential PET-MAD and D3(BJ), 2 runs (117 atoms): 1,271 to 1,878 s each on 16 vCPUs (AMD EPYC).", "first guesses at the step's saddles with the learned potential PET-MAD and D3(BJ), 2 runs (117 atoms): 339 to 375 s each on 16 vCPUs (AMD EPYC, Intel Xeon).", "searches for saddles and their ends with a learned potential, and not DFT, 6 runs (117 atoms): 3 to 155 s each on one shared H100.", "turning groups about their bonds, with no energies, 2 runs: 2 s each on 4 vCPUs (Intel Xeon).", "checks of the proposed structures with the learned potential PET-MAD and D3(BJ), 2 runs (117 atoms): 223 to 262 s each on 8 vCPUs (AMD EPYC, Intel Xeon).", "r²SCAN+rVV10 search for saddles and their ends in our DFT code, with the learned potential PET-MAD choosing the steps, 2 runs (117 atoms): 2,089 to 4,268 s each on 32 vCPUs (AMD EPYC, Intel Xeon).", "anneals by molecular dynamics, and relaxations with a learned potential, and not DFT, 2 runs (106 to 117 atoms): 14 to 75 s each on one shared H100.", "rev-vdW-DF2 single point in our DFT code, with a search for lower electronic states, 2 runs (115 to 117 atoms): 72 to 152 s each on 16 vCPUs (AMD EPYC).", "optB88-vdW single point in our DFT code, with a search for lower electronic states, 2 runs (115 to 117 atoms): 83 to 199 s each on 16 vCPUs (AMD EPYC, Intel Xeon).", "HSE06-D3(BJ) single point in our DFT code, with a search for lower electronic states, 2 runs (115 to 117 atoms): 1,443 to 1,549 s each on 16 vCPUs (AMD EPYC, Intel Xeon).", "ωB97M-V single point in our DFT code, with a search for lower electronic states, 2 runs (115 to 117 atoms): 3,408 to 6,476 s each on 16 vCPUs (AMD EPYC, Intel Xeon).", "rev-vdW-DF2 single point of a molecule in our DFT code, with a search for lower electronic states, 2 runs (2 to 11 atoms): 10 to 52 s each on 8 vCPUs (AMD EPYC, Intel Xeon).", "optB88-vdW single point of a molecule in our DFT code, with a search for lower electronic states, 2 runs (2 to 11 atoms): 10 to 43 s each on 8 vCPUs (AMD EPYC, Intel Xeon).", "HSE06-D3(BJ) single point of a molecule in our DFT code, with a search for lower electronic states, 2 runs (2 to 11 atoms): 9 to 36 s each on 8 vCPUs (AMD EPYC, Intel Xeon).", "ωB97M-V single point of a molecule in our DFT code, with a search for lower electronic states, 2 runs (2 to 11 atoms): 25 to 142 s each on 8 vCPUs (AMD EPYC, Intel Xeon).", "rev-vdW-DF2 single points on 3 structures in our DFT code, with a search for lower electronic states (117 atoms): 208 s on 16 vCPUs (AMD EPYC).", "optB88-vdW single points on 3 structures in our DFT code, with a search for lower electronic states (117 atoms): 231 s on 16 vCPUs (AMD EPYC).", "HSE06-D3(BJ) single points on 3 structures in our DFT code, with a search for lower electronic states (117 atoms): 1,978 s on 16 vCPUs (AMD EPYC).", "ωB97M-V single points on 3 structures in our DFT code, with a search for lower electronic states (117 atoms): 8,165 s on 16 vCPUs (AMD EPYC).", "rev-vdW-DF2 single points on 5 structures in our DFT code, with a search for lower electronic states (117 atoms): 581 s on 16 vCPUs (AMD EPYC).", "optB88-vdW single points on 5 structures in our DFT code, with a search for lower electronic states (117 atoms): 910 s on 16 vCPUs (Intel Xeon).", "HSE06-D3(BJ) single points on 5 structures in our DFT code, with a search for lower electronic states (117 atoms): 4,419 s on 16 vCPUs (AMD EPYC).", "ωB97M-V single points on 5 structures in our DFT code, with a search for lower electronic states (117 atoms): 13,350 s on 16 vCPUs (AMD EPYC).", "r²SCAN+rVV10 force constants by finite differences in our DFT code, 10 runs (106 to 117 atoms): 362 to 3,328 s each on 16 vCPUs (AMD EPYC, Intel Xeon).", "r²SCAN+rVV10 force constants by finite differences in our DFT code, 2 runs (2 to 11 atoms): 25 to 339 s each on 8 vCPUs (AMD EPYC, Intel Xeon)."]}